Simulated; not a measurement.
{"formula": "YRh2Bi2", "space_group": "Pmmn", "property": "orbital make-up of the electronic states", "method": {"name": "r²SCAN, with Löwdin's projections of the states", "program": "our DFT code", "known_error": "In our tests on 61 crystals, our DFT code and VASP agreed within 0.05 eV on a centre and 1 point on a share nine times in ten, but another choice of orbitals often changes a share by 10 to 60% of itself, and typically moves a centre by 0.1 eV, or by 0.3 for an early metal's d and 0.7 for a metal's p."}, "notes": ["Our DFT code projects the states on free atoms' orbitals, made orthogonal by Löwdin's method, and our own script averages over energy, so counts and shares are approximate.", "A shell's centre is the mean energy of the middle 80% of its filled states, over all its element's atoms, and its marks are the means around their 10% and 90% points. Its count includes its share of the bonds, so a formally empty shell has one too.", "Energies are from the Fermi level, and states are counted down to −12 eV, or −17 for Y 4d, Bi 6s and Bi 6p. A shell may have gaps between its marks, so its centre is a mean and needn't be a level. Weight in a distant band can pull a mark far out, and the centre too.", "Densities of states are of both spins, and are converged to about 5%, except beside narrow peaks and in dips. Those at the Fermi level are averaged over about 0.1 eV, so beside a steep edge they take in its tail.", "The rest of the states lies in shells that aren't named, such as most elements' outer s, or in no orbital, as between the atoms. Most metals' empty p shells aren't projected on, so their neighbours' counts and shares take in part of that weight.", "The d shell of Y is wide enough to take in part of the neighbours' states, so its weight in the filled states and at the Fermi level can be too high.", "These states are calculated without spin–orbit coupling, which would split Bi 6p."], "values": {"filled_shells": {"Y 4d": {"electrons_per_atom": 2.0, "centre_eV": -2.71, "lower_mark_eV": null, "upper_mark_eV": -0.7}, "Rh 4d": {"electrons_per_atom": 8.5, "centre_eV": -2.35, "lower_mark_eV": -4.0, "upper_mark_eV": -1.1}, "Bi 6s": {"electrons_per_atom": 1.7, "centre_eV": -11.44, "lower_mark_eV": -12.5, "upper_mark_eV": -6.1}, "Bi 6p": {"electrons_per_atom": 3.2, "centre_eV": -3.58, "lower_mark_eV": -5.5, "upper_mark_eV": -0.9}}, "states_at_the_fermi_level_per_eV_per_atom": 0.53, "mean_states_per_eV_per_atom_in_ranges_from_the_fermi_level": {"−1.5 to 0 eV": 0.63, "−0.3 to 0 eV": 0.69, "0 to 0.3 eV": 0.47, "0 to 1.5 eV": 0.45}, "shares_at_the_fermi_level_percent": {"Rh 4d": 50, "Bi 6p": 28, "Y 4d": 11, "Bi 6s": 4, "the rest": 7}, "states_at_the_fermi_level_per_eV_per_atom_of_its_element": {"Y 4d": 0.29, "Rh 4d": 0.66, "Bi 6s": 0.048, "Bi 6p": 0.38}}, "structure": {"origin_choice": 2, "cell": {"a": 4.624, "b": 4.81, "c": 10.099}, "sites": [["Y", "2a", 0.25, 0.25, 0.1753], ["Rh", "2b", 0.25, 0.75, 0.328], ["Rh", "2b", 0.25, 0.75, 0.993], ["Bi", "2a", 0.25, 0.25, 0.501], ["Bi", "2a", 0.25, 0.25, 0.8372]], "relaxed_in": "r²SCAN", "starting_structure": "a calculated one from the Alexandria database"}, "ground_state": {"method": "r²SCAN", "program": "our DFT code", "energy_above_hull_meV_per_atom": 66, "magnetic_order": "none"}, "notes_on_the_results": {"notes": ["Part of Y 4d lies far down, among the s bands, which pull its lower mark down to −7.1 eV, so that isn't given as a value.", "Within 1.5 eV of the Fermi level the density of states, per eV and atom and averaged over about 0.1 eV, is highest (1.03) at the lower end of that range. Within 1.5 eV of the Fermi level it is lowest (0.25) at +1.30 eV."]}, "run_times": {"this_property": ["Our DFT code, r²SCAN single point with density of states (10 atoms, 256 k-points, 1,372-point k-mesh for the density of states): 31 s on 16 vCPUs (AMD EPYC)."]}}